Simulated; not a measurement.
{"property": "binding energies and charge levels of a defect pair", "host": "crystalline InGaZnO₄, with Ga and Zn ordered in rows", "formula": "InGaZnO4", "space_group": "P2/m", "defect": "an interstitial F next to an interstitial H", "symbol": "F_i–H_i", "method": "The defects' values and the gaps are calculated by DFT, and not measured. The main ones are the hybrid HSE06's, with PBE0's and r²SCAN's beside them where those were obtained. The program is the DFT code, a plane-wave PAW code, at 420 eV, with one mean-value k-point in each supercell. In every functional the cell is held at r²SCAN's lattice, and the host's sites and the distances between them are r²SCAN's. At each charge r²SCAN relaxed many starts in the small cell (sites, bonds made or broken, spins and random moves), and the best of those in the main cell. HSE06 then relaxed the best few at the charges that might be stable, with further starts where a carrier might settle on one atom. PBE0, whose gap is wider, relaxed HSE06's lowest states again. Charged cells have Kumagai and Oba's correction (Phys. Rev. B 89, 195205), by our own code, with the static permittivity. Band edges are the perfect crystal's in the same functional, a hybrid's from a coarse mesh plus r²SCAN's change to a fine one, and they aren't shifted to the measured gap. As a check of the size, r²SCAN's lowest structures were relaxed again in the large cell. There is no spin–orbit coupling, dispersion term or vibrational energy. Each run's spin is collinear and fixed. Open shells with no net spin were tried only on dangling bonds in a covalent crystal, or where some moments had turned over by themselves. Holes on separate anions were mostly tried only with parallel spins, so their net spin is undecided.", "known_error": "Against 60 measured levels of pairs, most of them in Si and none a deep one in an oxide, this method's HSE06 missed by 0.09 eV on average and by at most 0.42, so close levels or spins may be in the wrong order, and 14 of the 60 came out metastable or at or beyond a band's edge. Against 18 measured binding energies HSE06 missed by 0.21 eV on average and by at most 0.74, nearly always binding too strongly. Other functionals' values weren't checked against measurements. Levels in wide-gap oxides and nitrides are probably less sure, since they move with the share of exact exchange. The large cell moved about 95% of r²SCAN's levels and bindings by 0.09 eV or less, though it tends to move a layered host's further. Searching 61 defects again, with three times the random moves, found a lower state in HSE06 for 5 of them, by 0.2 to 0.5 eV, and at 7 of 183 stable charges.", "definitions": "The two parts are nearest neighbours of their kinds of site, and an interstitial lies beside its partner or on an atom beside it. A binding energy is the separate parts' energy less the pair's, so it's positive where they attract. At a fixed charge the parts share it in the cheapest way that their counted states allow, which may leave a hole (h⁺) or an electron (e⁻) to the crystal. At a given Fermi level each has its own stable charge, and electrons come and go at that level. A neutral defect is the lowest of its neutral state and its charged ones with their carriers given to the crystal, at the band's edge or self-trapped. Each charge has the lowest sites, shape and spin that were found for it, so a level may join states on unlike sites. Levels are thermodynamic. Stable charges, structures and unlabelled values are HSE06's. A level at or just beyond an edge is of a localised state, and may lie inside the real gap, above all where HSE06's is too narrow. Another functional's values are for the same charges, from its own valence band, and may lie outside its own gap. They're left out where no such state was obtained in it, or its lowest isn't counted. A state isn't counted if a carrier has over 30% of its weight spread on the far half of the atoms, so shallow, hydrogen-like levels are missing, and such a donor or acceptor shows as charged across the gap. Nor is one in which the host breaks down at an extreme charge, by joining its anions with more holes than the parts bring or by further atoms leaving their sites, though most that have a milder charge's shape do count, as do most pairs with v_O at +2. Such states weren't searched in full. A state's energy is its cell's less the perfect cell's, with its electrons exchanged at the valence band's top and no reservoir for its atoms. Its nearest atoms are in Å from its middle. An atom's moment is the spin in its share of the cell, which can be a neighbour's dangling bond's. A small v is a vacancy.", "notes_with_values_in_HSE06_unless_they_name_another_method": ["Some of these results are doubtful; see the notes after them."], "band_gap_eV": {"HSE06": 2.98, "PBE0": 3.68, "r2SCAN": 1.78}, "binding_energies": {"at_fixed_charge": [{"reaction": "F_i(+1) + H_i(+1) → F_i–H_i(+2)", "doubt": "Undecided, since in HSE06 it would move by +1.1 eV with the rearranged states that aren't counted.", "binding_eV": {"HSE06": 0.03, "PBE0": 0.03}}, {"reaction": "F_i(0) + H_i(+1) → F_i–H_i(+1)", "binding_eV": {"HSE06": 0.41, "PBE0": 0.41, "r2SCAN": 0.36, "r2SCAN_in_the_large_cell": 0.39}}, {"reaction": "F_i(-1) + H_i(+1) → F_i–H_i(0)", "binding_eV": {"HSE06": 0.76, "PBE0": 0.76, "r2SCAN": 0.73, "r2SCAN_in_the_large_cell": 0.77}}], "by_fermi_level_in_HSE06": [{"fermi_level": "the valence band's top", "reaction": "F_i(+2) + H_i(+1) + e⁻ → F_i–H_i(+2)", "doubt": "Undecided, since in HSE06 it would move by +1.1 eV with the rearranged states that aren't counted.", "binding_eV": {"HSE06": 0.0}}, {"fermi_level": "mid-gap", "reaction": "F_i(-1) + H_i(+1) → F_i–H_i(0)", "binding_eV": {"HSE06": 0.76}}, {"fermi_level": "the conduction band's bottom", "reaction": "F_i(-1) + H_i(+1) → F_i–H_i(0)", "binding_eV": {"HSE06": 0.76}}], "between_neutral_defects_in_HSE06": {"binding_eV": {"HSE06": 2.84}, "with_their_carriers_in_the_crystal": ["H_i(+1)"]}}, "stable_charges_in_HSE06": [2, 1, 0], "charge_transition_levels": [{"transition": "(+2/+1)", "above_valence_band_eV": {"HSE06": 0.04, "PBE0": 0.42}, "below_conduction_band_in_HSE06_eV": 2.94}, {"transition": "(+1/0)", "above_valence_band_eV": {"HSE06": 0.56, "PBE0": 0.94, "r2SCAN": -0.17, "r2SCAN_in_the_large_cell": -0.17}, "below_conduction_band_in_HSE06_eV": 2.43}], "parts_alone": {"F_i": {"stable_charges_in_HSE06": [2, 1, 0, -1], "charge_transition_levels": [{"transition": "(+2/+1)", "above_valence_band_eV": {"HSE06": 0.04, "PBE0": 0.41, "r2SCAN": -0.39}, "below_conduction_band_in_HSE06_eV": 2.95}, {"transition": "(+1/0)", "above_valence_band_eV": {"HSE06": 0.42, "PBE0": 0.8, "r2SCAN": -0.15}, "below_conduction_band_in_HSE06_eV": 2.56}, {"transition": "(0/-1)", "above_valence_band_eV": {"HSE06": 0.9, "PBE0": 1.29, "r2SCAN": 0.2, "r2SCAN_in_the_large_cell": 0.2}, "below_conduction_band_in_HSE06_eV": 2.08}]}, "H_i": {"stable_charges_in_HSE06": [1], "charge_transition_levels": []}}, "states": [{"method": "HSE06", "charge": 2, "stable_for_fermi_levels_eV": [0.0, 0.04], "net_spin_μB": 2, "structure": "One H lies between the sites, with 1 O at 0.97 Å. One F lies between the sites, with 1 Ga at 1.96 Å, 2 Zn at 1.96 to 2.04 Å, 1 H at 2.17 Å and 3 O at 2.30 to 2.43 Å. Those two atoms are 2.17 Å apart. Its largest moments, in μB, are 0.68 on O, 0.48 on O, 0.45 on O and 0.26 on O.", "energy_eV": {"HSE06": -823.114}, "of_which_Kumagai_Oba_correction_eV": 0.602, "nearest_atoms": ["H 0.13 -0.99 -0.42", "F -0.13 0.99 0.42", "O -0.31 -1.30 0.38", "Ga -1.84 0.04 0.37", "Zn -0.05 2.94 0.31", "O 1.44 -0.05 -1.62", "Zn 1.77 0.25 0.34", "Ga -0.19 -3.15 0.27", "O -0.15 -2.95 -1.67", "O -2.22 2.02 0.76", "O 1.93 2.18 0.87", "In -0.16 -0.98 -2.83", "O -1.81 0.03 -1.57", "O -1.77 -0.08 2.40", "O -0.16 2.84 -1.68", "O -0.06 2.90 2.55", "O 1.58 0.03 2.51", "O -3.46 2.79 2.62", "O 3.14 2.84 2.73"]}, {"method": "HSE06", "charge": 1, "stable_for_fermi_levels_eV": [0.04, 0.56], "net_spin_μB": 1, "structure": "One H lies between the sites, with 1 O at 0.97 Å. One F lies between the sites, with 2 Zn at 1.96 to 1.99 Å, 1 Ga at 2.02 Å, 1 H at 2.08 Å and 3 O at 2.28 to 2.38 Å. Those two atoms are 2.08 Å apart. Of the host's other atoms, these have drawn apart: O–Zn from 2.00 to 2.71 Å. Its largest moments, in μB, are 0.59 on O and 0.36 on O.", "energy_eV": {"HSE06": -823.072}, "of_which_Kumagai_Oba_correction_eV": 0.18, "nearest_atoms": ["H 0.07 -0.96 -0.40", "F -0.07 0.96 0.40", "O -0.42 -1.30 0.36", "Zn 1.77 0.28 0.29", "Zn -0.34 2.92 0.26", "Ga -1.90 0.11 0.30", "O 1.40 -0.03 -1.67", "Ga -0.26 -3.13 0.23", "O -2.14 2.00 0.52", "O 1.91 2.21 0.87", "O -0.22 -2.94 -1.70", "In -0.23 -0.96 -2.86", "O -1.85 0.01 -1.65", "O 1.53 0.04 2.49", "O -1.85 -0.02 2.37", "O -0.21 2.86 -1.74", "O -0.15 2.91 2.53", "Ga 1.41 1.91 2.85", "O 3.06 2.85 2.68"], "next_state_found": {"method": "HSE06", "higher_by_eV": {"HSE06": 0.15}, "net_spin_μB": 1, "structure": "One H lies between the sites, with 1 O at 0.97 Å. One F lies between the sites, with 1 Ga at 1.89 Å, 2 Zn at 1.98 to 2.11 Å, 1 H at 2.15 Å and 3 O at 2.29 to 2.36 Å. Those two atoms are 2.15 Å apart. Its largest moments, in μB, are 0.51 on O and 0.43 on O."}}, {"method": "HSE06", "charge": 0, "stable_for_fermi_levels_eV": [0.56, 2.98], "net_spin_μB": 0, "structure": "One H lies between the sites, with 1 O at 0.96 Å. One F lies between the sites, with 1 Ga at 1.93 Å, 1 H at 1.98 Å, 2 Zn at 1.99 to 2.04 Å and 3 O at 2.24 to 2.32 Å. Those two atoms are 1.98 Å apart. Of the host's other atoms, these have drawn apart: O–Zn from 2.00 to 2.81 Å.", "energy_eV": {"HSE06": -822.514}, "of_which_Kumagai_Oba_correction_eV": 0, "nearest_atoms": ["H 0.08 -0.92 -0.37", "F -0.08 0.92 0.37", "O -0.43 -1.29 0.36", "Ga -1.86 0.20 0.28", "Zn 1.83 0.37 0.22", "Zn -0.15 2.95 0.22", "O 1.47 0.03 -1.72", "Ga -0.19 -3.10 0.20", "O -2.06 2.09 0.49", "O 1.79 2.27 0.63", "O -0.14 -2.86 -1.73", "O -1.79 0.09 -1.68", "In -0.15 -0.88 -2.88", "O -1.80 0.06 2.35", "O 1.63 0.15 2.43", "O -0.16 2.94 -1.78", "O -0.04 3.00 2.50", "Zn -0.09 -0.88 2.75"], "next_state_found": {"method": "HSE06", "higher_by_eV": {"HSE06": 0.09}, "net_spin_μB": 0, "structure": "One H lies between the sites, with 1 O at 0.96 Å. One F lies between the sites, with 1 H at 1.84 Å, 1 Ga at 1.95 Å, 2 Zn at 2.00 to 2.03 Å and 3 O at 2.26 to 2.30 Å. Those two atoms are 1.84 Å apart. Of the host's other atoms, these have drawn apart: Zn–O from 1.98 to 2.77 Å."}}], "search": {"charges_tried": [-2, -1, 0, 1, 2], "r2SCAN_relaxations_in_the_small_cell": 308, "r2SCAN_relaxations_in_the_main_cell": 23, "HSE06_relaxations": 17}, "host_crystal": {"lattice": "relaxed in r²SCAN", "primitive_cell_Å": ["6.6339 0.0247 0.0277", "-1.6478 2.8541 0.0000", "1.6985 0.9806 8.6079"], "atoms_Å": ["Ga 1.6543 2.8578 0.0470", "In 1.6927 2.8800 5.5759", "Ga 0.0327 1.9216 2.4968", "O 1.6350 2.8467 2.2002", "O 0.0520 1.9327 0.3436", "O 6.6606 1.9428 4.4664", "O 5.0066 0.9878 6.7130", "Zn 1.6929 0.9774 8.5639", "In 5.0097 2.8923 5.5897", "Zn 3.3403 1.9285 2.5878", "O 5.0529 2.9173 2.3209", "O 3.2680 1.8868 0.2505", "O 3.3670 1.9440 4.5695", "O 1.6662 0.9620 6.5822"], "static_permittivity_in_r2SCAN_xx_yy_zz": [9.2, 9.1, 17.2], "supercells": {"small": {"atoms": 84, "nearest_image_Å": 9.9}, "main": {"atoms": 168, "nearest_image_Å": 13.2, "matrix": [[-2, -3, 1], [0, 3, -1], [-1, -3, -1]], "k_point": [0.147, 0.187, -0.292]}, "large": {"atoms": 336, "nearest_image_Å": 17.3}}}, "notes_on_the_results": {"notes_with_values_in_HSE06_unless_they_name_another_method": ["F_i–H_i(+2) was, in r²SCAN, 0.40 eV lower with its parts further apart, which isn't counted.", "F_i–H_i(+2) has a state in which atoms of the host have joined or left their sites to take the further holes, which isn't counted. It would lie under the less positive charges for a Fermi level below 0.87 eV. The state that is given lies 1.14 eV above it.", "F_i(+1) is metastable: in r²SCAN the same atoms are 1.12 eV lower as another defect, which isn't counted and wasn't itself searched. There: One F lies 0.48 Å from a 4-fold site of O, with 1 Ga at 1.89 Å, 2 Zn at 2.05 to 2.41 Å and 1 O at 2.33 Å. One O lies 0.90 Å from a 4-fold site of O, with 1 O at 1.45 Å, 1 Ga at 1.86 Å and 1 Zn at 1.99 Å. Those two atoms are 2.33 Å apart. Of the host's other atoms, these have drawn apart: Ga–O from 1.89 to 2.67 Å.", "In r²SCAN, at some Fermi levels, the atoms of F_i are lower as another defect of charge +1, which isn't counted. There: One F lies 0.48 Å from a 4-fold site of O, with 1 Ga at 1.89 Å, 2 Zn at 2.05 to 2.41 Å and 1 O at 2.33 Å. One O lies 0.90 Å from a 4-fold site of O, with 1 O at 1.45 Å, 1 Ga at 1.86 Å and 1 Zn at 1.99 Å. Those two atoms are 2.33 Å apart. Of the host's other atoms, these have drawn apart: Ga–O from 1.89 to 2.67 Å."]}, "run_times": ["search of many r²SCAN relaxations, four at a time, in the small cell, 9 runs (85 to 86 atoms): 981 to 2,932 s each on 16 vCPUs (AMD EPYC, Intel Xeon).", "r²SCAN relaxation, in the main cell, 24 runs: 72 to 439 s each on 8 vCPUs (AMD EPYC, Intel Xeon).", "HSE06 band edges, in the primitive cell (14 atoms): 20 s on 32 vCPUs (AMD EPYC).", "r²SCAN band edges, in the primitive cell, 2 runs (14 atoms): 8 to 75 s each on 32 vCPUs (AMD EPYC).", "HSE06 relaxation, in the main cell, 18 runs: 7 to 45 s each on one H100.", "r²SCAN relaxation, in the large cell: 64 s on 32 vCPUs (AMD EPYC).", "r²SCAN relaxation, in the large cell, 2 runs: 8 to 14 s each on one H100.", "PBE0 relaxation, in the main cell, 4 runs: 7 to 11 s each on one H100.", "PBE0 band edges, in the primitive cell (14 atoms): 19 s on 32 vCPUs (AMD EPYC)."]}